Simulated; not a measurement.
{"formula": "YAl2", "space_group": "P6_3/mmc", "property": "relaxed structure and formation energy", "method": {"name": "r²SCAN", "program": "dft", "known_error": "On alloys and other crystals with few anions or none in our tests, it missed measured formation enthalpies by 0.05 eV per atom and volumes by 1.5% on average. Its competing phases and elements may have used any of our builds. Put on one zero, their energies agreed within 0.13 meV per atom in nine of ten, but about one magnetic run in fifty ended in another state."}, "notes": ["A learned potential took the relaxation's first steps, and DFT finished it. No distortion of lower symmetry was looked for, except any that an order of spins or orbitals brings, so the crystal may be unstable against one.", "The hull is built from a list of measured and predicted phases of these elements, in the same method. Most of those were relaxed by a learned potential and then loosely by DFT, which in a few left the potential's cell as it was.", "In our tests the cohesive energies of 22 transition metals missed by 0.4 eV per atom on average, and a compound carries its elements' errors in proportion.", "The states at the Fermi level are averaged over about 0.1 eV.", "A label such as Al1 counts that element's sites, in the structure's order.", "The formation energy is relative to hcp Y (ferromagnetic in r²SCAN, unlike the real metal; the moments lower that metal by about 40 meV per Y atom) and fcc Al."], "structure": {"cell": {"a": 5.527, "c": 9.169}, "sites": [["Y", "4f", "1/3", "2/3", 0.0673], ["Al", "2a", 0, 0, 0], ["Al", "6h", 0.8298, 0.6596, 0.25]], "relaxed_in": "r²SCAN", "before_relaxation": {"source": "a calculated one from the Alexandria database", "space_group": "P6_3/mmc", "cell": {"a": 5.552, "c": 9.159}, "sites": [["Y", "4f", "1/3", "2/3", 0.0678], ["Al", "2a", 0, 0, 0], ["Al", "6h", 0.829, 0.658, 0.25]]}}, "values": {"formation_energy_eV_per_atom": -0.565, "energy_above_hull_meV_per_atom": 16, "cohesive_energy_eV_per_atom": 4.33, "band_gap_eV": 0.0, "states_at_fermi_level_per_eV_per_atom": 0.6, "unenhanced_sommerfeld_coefficient_mJ_per_K2_per_mol_of_atoms": 1.4, "density_g_per_cm3": 3.91, "volume_Å3_per_atom": 20.22, "magnetic_order": "none", "dimensions_of_bonding": 3, "is_polar": false, "nearest_neighbours_Å": {"Al–Al": 2.71, "Y–Al": 3.23}, "neighbours": {"Y": "12 Al (6 at 3.23, 3 at 3.25 and 3 at 3.30 Å) and 4 Y (1 at 3.35 and 3 at 3.42 Å)", "Al1": "6 Al at 2.81 Å and 6 Y at 3.25 Å [icosahedron]", "Al2": "6 Al (2 at 2.71, 2 at 2.81 and 2 at 2.82 Å) and 6 Y (4 at 3.23 and 2 at 3.30 Å) [icosahedron]"}, "lowest_mixture_of_other_formulas": [{"formula": "Y3Al5", "space_group": "Cmcm", "share_of_atoms": 0.667, "formation_energy_eV_per_atom": -0.499, "structure_is_by_analogy": true}, {"formula": "YAl3", "space_group": "P6_3/mmc", "share_of_atoms": 0.333, "formation_energy_eV_per_atom": -0.468, "structure_is_from": "the Materials Project"}], "energy_above_that_mixture_meV_per_atom": -77}, "measured": ["Measured on YAl2 (Fd-3m): Sommerfeld coefficient 1.82 mJ/(K²·mol of atoms).", "Measured on YAl2 (Fd-3m): Sommerfeld coefficient 1.82 mJ/(K² mol of atoms) (from the low-temperature heat capacity, on a polycrystal).", "Measured on Al2Y (Fd-3m): band gap 0 eV (a metal, no gap).", "Measured on YAl2 (Fd-3m): band gap 0 eV (a metal, no gap).", "Measured on YAl2 (Fd-3m): density 3.933 g/cm³ (X-ray density).", "Measured on YAl2 (Fd-3m): formation enthalpy -160.4 kJ/mol (Calvet calorimetry).", "Measured on YAl2 (Fd-3m): formation enthalpy -151 kJ/mol (298 K)."], "notes_on_the_results": {"notes": ["The crystal lies 16 meV per atom above another structure of this formula, one from the Materials Project in space group Fd-3m. That structure has a formation energy of −0.581 eV per atom and 20.1 Å³ per atom, and is listed with 6 atoms in its primitive cell. On its own mesh of k-points, that structure's gap is zero in r²SCAN. The Materials Project or the COD lists a sample in that space group.", "No lower state came from starting with parallel or opposed spins."]}, "run_times": {"relaxation_and_ground_state": ["The learned potential PET-MAD, first guess at the structure, which DFT may not use (12 atoms): 11 s on 4 vCPUs (AMD EPYC).", "r²SCAN single point, 10 runs (12 atoms): from 5 s (192 k-points, light settings) to 20 s (196 k-points, spin-polarised, light settings) on 4 vCPUs, summing to 2.1 min.", "r²SCAN single point, 2 runs (24 atoms, 96 k-points, spin-polarised, light settings): 12 to 19 s each on 16 vCPUs (AMD EPYC).", "r²SCAN relaxation, 2 runs (12 atoms, 4 steps): 5 s (196 k-points) and 9 s (486 k-points) on 16 vCPUs (AMD EPYC).", "r²SCAN single point with band energies (12 atoms, 245 k-points, bands at 90 k-points): 6 s on 16 vCPUs (AMD EPYC).", "Together these used 23 vCPU-minutes."]}}